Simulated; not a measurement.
{"formula": "PrMg12", "space_group": "I4/mmm", "property": "plasma frequency and Fermi velocity", "method": {"name": "r²SCAN", "program": "Our DFT code and BoltzTraP2 26.3.1", "known_error": "In our tests on 28 metals, its plasma frequencies missed the measured ones by 13% in the median and were mostly too high, most of all in the magnets Fe and FeSn, at 1.7 and 2.6 times the measured."}, "notes": ["BoltzTraP2 interpolated the bands from 1188 irreducible k-points. The sums over the Fermi surface are at 300 K, without spin–orbit coupling. The plasma frequency is Drude's, unscreened. All electrons are taken to have one mean free path λ, which isn't calculated. Correlations that make electrons heavier are left out.", "The remaining notes are on the crystal's structure and ground state.", "Pr is calculated as trivalent, with its 4f electrons held in the core, so their moment and levels are left out. Its PAW file is pslibrary's, regenerated with an added f projector that was set by agreement with VASP."], "values": {"plasma_frequency_eV": 4.23, "rms_fermi_velocity_1e5_m_per_s": 7.0, "resistivity_times_mean_free_path_1e-16_ohm_m2": 20.8, "lowest_plasma_frequency_eV": 3.5, "highest_plasma_frequency_eV": 5.39, "resistivity_times_mean_free_path_along_best_axis_1e-16_ohm_m2": 13.8, "resistivity_times_mean_free_path_along_worst_axis_1e-16_ohm_m2": 27.9}, "structure": {"cell": {"a": 10.28, "c": 5.896}, "sites": [["Pr", "2a", 0, 0, 0], ["Mg", "8f", 0.25, 0.25, 0.25], ["Mg", "8i", 0.352, 0, 0], ["Mg", "8j", 0.2867, 0.5, 0]], "relaxed_in": "r²SCAN", "starting_structure": "a measured one from the Crystallography Open Database"}, "ground_state": {"method": "r²SCAN", "program": "our DFT code", "energy_above_hull_meV_per_atom": 0, "magnetic_order_without_4f_moments": "none"}, "notes_on_the_results": {"notes": ["The plasma frequency is 3.50 eV in the ab plane and 5.39 along c, with a root mean square of 4.23. On their own k-mesh, these sums have 0.33 states per eV and atom at the Fermi level.", "The resistivity times λ is 27.9 × 10⁻¹⁶ Ω m² in the ab plane and 13.8 along c, with a harmonic mean of 20.8."]}, "run_times": {"this_property": ["Our DFT code, r²SCAN single point with band energies, 9 runs (13 atoms, 160 k-points): from 10 s (bands at 36 k-points) to 35 s (bands at 1,188 k-points) on 16 vCPUs (AMD EPYC), summing to 2.8 min.", "BoltzTraP2, band interpolation and Boltzmann transport, 5 runs (13 atoms): from 6 s (6 bands, 36 irreducible k-points) to 18 s (7 bands, 1,188 irreducible k-points) on 4 vCPUs (AMD EPYC), summing to 45 s.", "Together these used 48 vCPU-minutes."]}}